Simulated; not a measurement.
{"formula": "Ba7Al(BO3)6", "space_group": "R-3", "property": "magnetic moments under pressure", "method": {"name": "r²SCAN, from cells of slightly less and more volume with the shape and atoms relaxed, at 0 K", "program": "dft", "known_error": "In our tests of r²SCAN on three strongly magnetic metals, the net moment's fall with pressure was within 12% of the measured one in two of them, but three times too small in YFe₂, and in 29 crystals whose d ln m/d ln V was 1 or more, another meta-GGA found no magnetic order in half, and typically differed by a factor of two in the rest."}, "notes": ["The remaining notes are on the crystal's structure and ground state.", "Without a U, r²SCAN can turn an insulating oxide or halide with moments into a metal.", "r²SCAN can give a metal moments that are too large, or that the real one lacks, and can choose the wrong order."], "caution": "The crystal's structure or ground state is in some doubt; see the notes after the results.", "values": {"log_moment_slope_with_log_volume": null, "hydrostatic_bulk_modulus_GPa": 67.7}, "structure": {"cell": {"a": 13.037, "c": 9.512}, "sites": [["Ba", "3a", 0, 0, 0], ["Ba", "18f", 0.0424, 0.4725, 0.2984], ["Al", "3b", 0, 0, 0.5], ["B", "18f", 0.0587, 0.1884, 0.2575], ["O", "18f", 0.0087, 0.2535, 0.2116], ["O", "18f", 0.0351, 0.1396, 0.3917], ["O", "18f", 0.0382, 0.8637, 0.1727]], "relaxed_in": "r²SCAN", "starting_structure": "a guess, made by putting other elements into another crystal's structure, and relaxing or resizing it with learned potentials"}, "ground_state": {"method": "r²SCAN", "program": "dft", "energy_above_hull_meV_per_atom": 11, "magnetic_order": "ferromagnetic", "kind_of_order_is_decided_in_this_method": false}, "notes_on_the_results": {"notes": ["With 2% less and more volume (steps of 0.02 in ln V), and the shape and atoms relaxed, in the same magnetic order, the pressure changes by +1.43 and −1.28 GPa, which is a bulk modulus of 67.7 GPa. Each 1% of volume changes a by 0.43% and c by 0.14%.", "The moments are too weak for a slope, at 0.037 μB per atom. From the squeezed cell to the stretched one, the integral of the spin density's size is 0.036, 0.037 and 0.037 μB per atom.", "The remaining notes are on the crystal's structure and ground state.", "The magnetic order is undecided, since the lowest states are too close to rank with confidence.", "The ground state's Fermi level lies less than 0.1 eV below a gap of about 5.1 eV, with 1 hole between them for every 32 atoms. A functional without exact exchange, or a high symmetry, can spread out a carrier that the real crystal traps."]}, "run_times": {"this_property": ["r²SCAN relaxation in a fixed cell, 5 runs (32 atoms, 6×6×6 k-mesh, spin-polarised): from 45 s (1 step) to 91 s (5 steps) on 16 vCPUs (AMD EPYC), summing to 5.9 min."]}}